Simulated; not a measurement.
{"property": "how strain changes a hop's barrier", "host": "zinc-blende ZnSe", "formula": "ZnSe", "defect": "an interstitial N", "symbol": "N_i", "method": "Plane-wave PAW DFT, in a supercell of 256 sites with one k-point away from Γ, Gaussian smearing of 0.01 eV and no symmetry, at 0 K and without vibrations, dispersion or spin–orbit coupling. The starts are the lowest form and the highest saddle of the lowest path for long-range travel that a search with elastic bands had found in r²SCAN, without strain and with an older build. r²SCAN relaxed the atoms to 0.005 eV/Å without strain, and to 0.01 at each strain of the series. The saddle, to twice those forces, came from a minimum-mode search that tested its curvature and order once but not its ends, and was mostly followed by relaxations across that mode and our own Newton steps along it. HSE06 and PBEsol each moved the atoms again, without strain. Each method has its own lattice and elastic constants, and its cutoff's middle is 570 eV in r²SCAN, 510 eV in HSE06 and 510 eV in PBEsol. Each relaxed cell was searched for lower electronic states, with an open shell's net spin held. A strained one starts from the unstrained structure and magnetic order, so another form may come lower under strain. Dipoles come from the stress less the perfect supercell's, averaged over the defect's own symmetry.", "known_error": "This kind missed its check against measurements. The main methods missed five measured migration volumes, all small, by 93% of their mean size on average. Only one was in a host with a gap, germanium, where r²SCAN has the right sign but over twice the size. No saddle's anisotropy was checked. A migration volume can depend on the supercell's size, mostly in oxides and Ge. In r²SCAN a larger supercell changed 13 of 77 migration volumes by over 10% and 0.5 Å³, with a median of 19% among those. Ten of them were among the 32 in oxides, and two among the five in Ge.", "definitions": "Strain and stress are positive in tension. The conventional cell's a lies along x and its b in the plane of x and y, and tensors are listed as xx, yy, zz, yz, xz and xy. The elastic dipole is minus the formation energy's slope in the strain, with the atoms' chemical potentials fixed. The relaxation volume is that energy's slope in the pressure, where 1 Å³ is 6.24 meV/GPa. It's the crystal's change of volume at a fixed number of sites. An atom's listed neighbours are only its nearest, and may leave out bonds that are over about a tenth longer. The barrier is the saddle's energy over the lowest form's, which needn't lie beside it, and leaves out the defect's formation. The migration dipole is the saddle's less the mean over the lowest form's orientations, and a positive migration volume means that pressure raises the barrier. Under biaxial strain the crystal is a film on the named plane with a free face, and under uniaxial stress a bar along the named direction with free sides, both by linear elasticity. Slopes are for the printed orientation under each equivalent plane or direction. The series takes at each sign the one that lowers the energy most, as if the defect could turn, and does so for the form and the saddle separately, so it gives the easiest copy of this hop, which needn't be enough for long-range travel. The barrier's slopes hold only while a strain splits the lowest form's orientations by less than kT.", "notes": ["This charge needn't be the stable one at a given Fermi level."], "host_crystal": {"space_group": "F-43m", "a_b_c_Å": {"r²SCAN": [5.667, 5.667, 5.667], "HSE06": [5.701, 5.701, 5.701], "PBEsol": [5.634, 5.634, 5.634]}, "volume_per_atom_Å3": {"r²SCAN": 22.74, "HSE06": 23.16, "PBEsol": 22.35}, "bulk_modulus_GPa": {"r²SCAN": 65, "HSE06": 62, "PBEsol": 65}, "elastic_constants_in_r²SCAN_GPa": {"C11": 90, "C12": 53, "C44": 41}, "band_gap_eV": {"r²SCAN": 1.88, "HSE06": 2.34, "PBEsol": 1.24}, "gap_under_pressure_meV_per_GPa": {"r²SCAN": 65.7, "HSE06": 72.2, "PBEsol": 61.0}}, "lowest_form": {"charge": 0, "net_spin_μB": 1, "structure_in_r²SCAN": {"point_group_within_0.04_Å": "m", "in_words": "One N has 1 Se at 1.83 Å and 2 Zn at 1.95 to 1.99 Å, and lies 1.03 Å from a site of Se, which in the perfect crystal has 4 neighbours at a mean 2.45 Å. One Se has 1 N at 1.83 Å and 2 Zn at 2.45 Å, and lies 0.87 Å from a site of Se, which in the perfect crystal has 4 neighbours at a mean 2.45 Å. The host's other largest moves are Zn by 0.35 Å, Zn by 0.33 Å and Zn by 0.33 Å. The largest moments, in μB, are 0.64 on N and 0.10 on Se.", "nearest_atoms_Å": ["Se -0.16 -0.16 0.89", "N 0.16 0.16 -0.89", "Zn 1.48 1.48 -1.43", "Zn -1.15 -1.16 -1.60", "Zn 1.76 -1.36 1.82", "Zn -1.36 1.76 1.82"]}, "Bader_charges_and_volumes_in_r²SCAN": "N -1.04 e and 15.5 Å³; Se -0.07 e and 26.2 Å³; the perfect host's Se -0.84 e and 30.9 Å³; the perfect host's Zn +0.84 e and 14.6 Å³", "elastic_dipole_eV": {"r²SCAN": [3.6, 3.6, 8.0, 0.8, 0.8, -1.8], "HSE06": [3.5, 3.5, 7.8, 0.8, 0.8, -1.9], "PBEsol": [3.1, 3.1, 7.5, 1.1, 1.1, -1.5]}, "relaxation_volume_Å3": {"r²SCAN": 12.5, "HSE06": 12.6, "PBEsol": 11.2}}, "saddle": {"charge": 0, "net_spin_μB": 1, "structure_in_r²SCAN": {"point_group_within_0.04_Å": "m", "in_words": "One N lies between the sites, with 1 Zn at 1.89 Å and 2 Se at 2.20 Å. The host's other largest moves are Zn by 0.52 Å and Se by 0.31 Å. The largest moments, in μB, are 0.61 on N, 0.11 on Se and 0.11 on Se.", "nearest_atoms_Å": ["N 0.00 0.00 0.00", "Zn 0.29 -1.84 -0.29", "Se -1.10 0.25 -1.89", "Se 1.89 0.25 1.10", "Se -1.16 -3.02 1.16"]}, "Bader_charges_and_volumes_in_r²SCAN": "N -0.77 e and 14.7 Å³", "elastic_dipole_eV": {"r²SCAN": [4.0, 7.9, 4.0, -0.7, 0.2, 0.7], "HSE06": [3.7, 7.7, 3.7, -0.6, 0.0, 0.6], "PBEsol": [3.4, 7.5, 3.4, -0.8, -0.3, 0.8]}, "relaxation_volume_Å3": {"r²SCAN": 12.9, "HSE06": 13.0, "PBEsol": 11.7}}, "hop": {"largest_moves_between_its_ends": "N by (-1.8, 0.0, -1.8) Å, Se by (-0.7, -0.3, -0.3) Å and Se by (-0.2, 0.3, -0.7) Å", "barrier_eV": {"r²SCAN": 1.26, "HSE06": 1.38, "PBEsol": 1.14}, "migration_dipole_eV": {"r²SCAN": [-1.1, 2.8, -1.1, -0.7, 0.2, 0.7], "HSE06": [-1.2, 2.8, -1.2, -0.6, 0.0, 0.6], "PBEsol": [-1.2, 2.9, -1.2, -0.8, -0.3, 0.8]}, "migration_volume_Å3": {"r²SCAN": 0.4, "HSE06": 0.4, "PBEsol": 0.5}, "slopes_of_the_barrier": {"meV_per_%_of_biaxial_strain": {"(0 0 1), (1 0 0)": {"r²SCAN": -30, "HSE06": -30, "PBEsol": -31}, "(0 1 0)": {"r²SCAN": 55, "HSE06": 56, "PBEsol": 58}}, "meV_per_%_of_strain_under_uniaxial_stress": {"[1 1 0], [0 1 -1]": {"r²SCAN": -22, "HSE06": -21, "PBEsol": -24}, "[1 -1 0], [0 1 1]": {"r²SCAN": -9, "HSE06": -9, "PBEsol": -8}, "[1 0 -1]": {"r²SCAN": 30, "HSE06": 29, "PBEsol": 27}, "[1 0 1]": {"r²SCAN": 26, "HSE06": 28, "PBEsol": 32}}}, "classical_rates_with_an_assumed_prefactor_of_1e13_per_s": {"at_400_°C": {"log10_of_hops_per_s": {"r²SCAN": 3.6, "HSE06": 2.7, "PBEsol": 4.4}, "factor_at_1_GPa_of_pressure": {"r²SCAN": 0.95, "HSE06": 0.96, "PBEsol": 0.95}, "range_of_the_methods_in_decades": 1.8}}}, "agreement_of_the_methods": "Each of the defect's volumes and slopes has 3 methods. Of the 8 that aren't close to zero, they agree on every sign, and their range is a median 11% of the largest size.", "series_in_r²SCAN": {"hydrostatic_pressure": {"volume_change_%": [-1.5, 0.0, 1.5], "pressure_GPa": [1.02, 0.0, -0.95], "lowest_form": {"change_in_formation_energy_meV": [78, 0, -75], "mean_distance_from_N_to_its_1_nearest_Se_Å": [1.827, 1.83, 1.833]}, "saddle": {"change_in_formation_energy_meV": [80, 0, -78], "mean_distance_from_N_to_its_1_nearest_Zn_Å": [1.891, 1.892, 1.893]}, "barrier_eV": [1.261, 1.259, 1.255]}, "biaxial_strain_on_(0 0 1)_unless_another_is_named": {"strain_%": [-2.0, -1.0, 0.0, 1.0, 2.0], "stress_GPa": [-1.73, -0.84, 0.0, 0.78, 1.52], "volume_change_per_unit_strain": 0.83, "lowest_form": {"plane": ["(0 0 1)", "(0 0 1)", null, "(0 1 0)", "(0 1 0)"], "change_in_formation_energy_meV": [-54, -24, 0, -82, -176], "mean_distance_from_N_to_its_1_nearest_Se_Å": [1.821, 1.825, 1.83, 1.827, 1.821]}, "saddle": {"plane": ["(0 1 0)", "(0 1 0)", null, "(0 0 1)", "(0 0 1)"], "change_in_formation_energy_meV": [-33, -15, 0, -74, -152], "mean_distance_from_N_to_its_1_nearest_Zn_Å": [1.893, 1.893, 1.892, 1.893, 1.895]}, "barrier_eV": [1.28, 1.268, 1.259, 1.266, 1.282]}, "uniaxial_stress_along_[1 1 0]_unless_another_is_named": {"strain_%": [-1.0, 0.0, 1.0], "stress_GPa": [-0.83, 0.0, 0.8], "volume_change_per_unit_strain": 0.42, "lowest_form": {"direction": ["[1 1 0]", null, "[0 1 1]"], "change_in_formation_energy_meV": [-30, 0, -49], "mean_distance_from_N_to_its_1_nearest_Se_Å": [1.827, 1.83, 1.828]}, "saddle": {"direction": ["[1 0 -1]", null, "[1 1 0]"], "change_in_formation_energy_meV": [-9, 0, -44], "mean_distance_from_N_to_its_1_nearest_Zn_Å": [1.891, 1.892, 1.893]}, "barrier_eV": [1.28, 1.259, 1.264]}}, "run_times": ["r²SCAN relaxation and search for lower states of the perfect supercell, in the DFT code (256 atoms): 510 s on 32 vCPUs (Intel Xeon).", "r²SCAN relaxation and search for lower states, in the DFT code (257 atoms): 1,397 s on 32 vCPUs (AMD EPYC 9755).", "r²SCAN relaxations and searches for lower states under strain of the perfect supercell, in the DFT code, 6 runs (256 atoms): 1,090 to 2,419 s each on 32 vCPUs (AMD EPYC, AMD EPYC 9755, Intel Xeon).", "r²SCAN relaxations and searches for lower states under strain, in the DFT code (257 atoms): 5,074 s on 32 vCPUs (AMD EPYC).", "r²SCAN saddle search and search for lower states, in the DFT code (257 atoms): 5,903 s on 32 vCPUs (Intel Xeon 6975P-C).", "r²SCAN saddle searches and searches for lower states under strain, in the DFT code (257 atoms): 10,888 s on 32 vCPUs (AMD EPYC 9755).", "HSE06 relaxation and search for lower states of the perfect supercell, in the DFT code (256 atoms): 128 s on one H200.", "HSE06 relaxation and search for lower states, in the DFT code (257 atoms): 152 s on one H100.", "HSE06 saddle search and search for lower states, in the DFT code (257 atoms): 177 s on one H100.", "PBEsol relaxation and search for lower states of the perfect supercell, in the DFT code (256 atoms): 386 s on 32 vCPUs (Intel Xeon).", "PBEsol relaxation and search for lower states, in the DFT code (257 atoms): 1,026 s on 32 vCPUs (AMD EPYC 9755).", "PBEsol saddle search and search for lower states, in the DFT code (257 atoms): 1,106 s on 32 vCPUs (AMD EPYC 9755)."]}